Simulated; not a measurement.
{"material": "amorphous SiO₂/largely crystalline HfO₂ with an oxide layer of 75% Sn and 25% Nb", "family": "dipole layers between amorphous silica and largely crystalline hafnia", "design": {"dopant": "Sn", "codopant": "Nb", "share": 25}, "added_cations_1e14_per_cm2": {"Nb": 1.81, "Sn": 5.44}, "method": "Learned potentials made this structure. NEP89 quenched the two films, and PET-MAD relaxed them, and then, with every mass set to 25 u, melted the middle of the stack at 5000 K, held it at 3200 K for 4.5 ps, cooled it to 1400 K in 9 ps and then to 100 K, and relaxed it. r²SCAN at 500 eV (PAW, Γ point, dipole correction) then relaxed it for up to 12 steps, towards 0.12 eV/Å. Atoms tagged 0 stayed where the potentials put them, and those tagged 2 moved as one body. The undoped stacks' and crystalline oxides' values were calculated beforehand in the DFT code, with the same PAW files. A threshold shift is the vacuum step of a blank, which is the same stack with a layer of HfO₂, less this stack's.", "check_against_measurements": "This method missed its check: for six elements, differences between mean shifts were 0.32 V off, where 0.25 was allowed and predicting no change gives 0.44. That supports a large change's direction, and not its size. The other quantities are unchecked. No measured shift was compared for Nb. No measured shift was compared for Sn.", "limits": "There is no silicon channel, gate metal or fixed charge, and the layer was put at the interface by hand. The potentials have no explicit long-range electrostatics. PET-MAD's energies favour large dipoles more than r²SCAN's do, so it probably exaggerates differences between layers. The slab's free faces can set its gap. The melt's height is fixed by an assumed volume for each oxide, which the added thickness mostly repeats.", "note": "This is one small glass. Its step scatters from glass to glass by 0.6 to 1.2 V, depending on the layer, so only the mean of many is a prediction. A state's shares are as the DFT code divides it among the atoms, and another division would give other shares.", "zero_of_the_shifts": "The blank only adds HfO₂ to HfO₂, which should shift nothing, yet its vacuum step lies 0.26 ± 0.05 V from that of the stack with no layer, for an unknown cause. So the zero of these shifts is unsure by about that much, and those from the blank were mostly more negative than the measured ones. This layer's mean shift is negative from the blank and positive from the stack with no layer, so the calculation doesn't show which way it moves a threshold.", "threshold_shift_of_all_cells_V": {"mean": -0.129, "standard_error": 0.076, "cells": 112, "mean_from_the_stack_with_no_layer": 0.129}, "r2SCAN": {"vacuum_step_hafnia_less_silica_eV": -0.81, "slab_gap_eV": 2.49, "highest_filled_state_shares": {"O": 0.96, "Si": 0.0, "Hf": 0.04, "Nb": 0.0, "Sn": 0.0}, "lowest_empty_state_shares": {"O": 0.57, "Si": 0.04, "Hf": 0.02, "Nb": 0.06, "Sn": 0.33}, "threshold_shift_V": -1.095, "largest_force_left_eV_per_angstrom": 0.115, "dopants": {"Nb": {"effective_coordination_number": 4.79, "oxygen_bond_angstrom": 1.925, "share_of_its_oxygens_on_Si": 0.18, "share_of_its_oxygens_on_Hf": 0.45}, "Sn": {"effective_coordination_number": 5.07, "oxygen_bond_angstrom": 2.032, "share_of_its_oxygens_on_Si": 0.27, "share_of_its_oxygens_on_Hf": 0.54}}, "Si_O_Si_bridges": 43, "oxygens_on_one_Si": 10, "O_O_bonds": 0}, "structure_from_the_learned_potentials": {"cell_angstrom": [10.5, 10.5, 29.0], "elements": "O O O O O Si O Si O O O O Si O Si O Si O Si O O O O Si O Si Si Si O Si O O O Si O Si Si O Si Si O O Si O O Si O Si O O O O O O O Si Si O O O O Si O O O O O O Si O O Si O Hf O O O O Hf Hf O O Hf O O Hf O O Hf O Hf O O O O O Hf O Hf O O O O O O O Hf O O O Hf Hf Hf O O Hf O Hf Hf O O O Hf Hf Hf O O O O O O Hf Hf Hf O O Hf O O O O O O Hf O Nb O O Sn Sn Sn O O Sn O O O O O Nb Sn O O Sn O O O O O", "tags": "0001011101010110011000000001011011100000001011011100110001011111101111011222212112112211212122221211222212212112211212122211112221121112111112121111111111111111111111111", "positions_angstrom": [[1.98, 3.914, 7.845], [7.871, 2.614, 7.963], [5.545, 5.747, 6.467], [4.561, 8.026, 17.589], [4.013, 0.08, 5.887], [2.633, 8.777, 11.606], [3.62, 5.232, 10.278], [2.196, 5.75, 10.872], [9.98, 6.447, 5.085], [2.881, 1.278, 12.659], [4.756, 4.007, 8.235], [7.393, 0.864, 14.13], [0.583, 4.335, 8.575], [7.404, 9.715, 9.278], [5.658, 8.852, 11.877], [0.914, 9.46, 8.824], [7.845, 2.907, 6.348], [1.004, 5.158, 9.922], [1.936, 0.111, 9.425], [8.814, 4.104, 5.827], [8.344, 1.584, 5.512], [6.611, 7.559, 8.144], [1.002, 4.284, 5.431], [5.262, 9.753, 6.503], [1.362, 9.98, 6.311], [8.335, 0.04, 6.035], [10.143, 5.045, 5.926], [10.133, 9.607, 12.621], [5.351, 8.254, 5.88], [6.96, 6.436, 13.372], [10.277, 0.636, 13.116], [2.798, 0.661, 8.139], [6.903, 5.629, 11.964], [7.938, 10.378, 10.648], [1.194, 9.09, 12.37], [9.176, 7.733, 5.724], [5.084, 4.227, 6.665], [10.095, 8.07, 7.02], [2.203, 3.553, 6.257], [0.196, 9.522, 7.376], [6.27, 3.27, 6.097], [4.989, 9.603, 8.09], [6.608, 2.213, 13.788], [9.394, 0.018, 7.29], [8.397, 1.406, 10.277], [4.452, 3.926, 9.835], [2.123, 1.965, 5.952], [3.973, 2.412, 12.305], [9.237, 9.604, 11.237], [7.136, 7.003, 18.119], [6.756, 10.362, 6.374], [8.835, 9.25, 5.106], [6.648, 8.007, 12.918], [5.522, 8.215, 10.393], [10.26, 2.956, 8.747], [2.582, 0.539, 6.539], [6.294, 7.138, 6.597], [2.932, 9.837, 10.427], [7.734, 7.048, 5.916], [5.451, 1.918, 12.7], [8.38, 3.985, 10.283], [7.193, 4.161, 11.361], [7.596, 3.271, 12.78], [3.734, 3.732, 13.261], [1.114, 1.199, 10.29], [10.331, 5.324, 7.528], [5.895, 3.782, 10.546], [1.894, 5.349, 12.432], [8.746, 2.689, 9.324], [6.238, 3.084, 15.084], [3.7, 4.014, 5.849], [6.092, 8.806, 9.0], [0.257, 5.084, 14.716], [1.995, 7.414, 22.387], [5.492, 0.731, 23.915], [0.244, 1.044, 22.088], [5.491, 3.538, 23.853], [1.973, 7.291, 17.692], [8.996, 2.164, 22.382], [4.936, 2.992, 16.609], [8.941, 2.221, 20.2], [1.992, 0.731, 23.91], [4.617, 4.356, 20.03], [8.952, 7.561, 19.98], [5.496, 8.791, 23.861], [5.496, 7.415, 22.391], [9.39, 5.08, 19.762], [2.664, 1.037, 17.679], [3.746, 10.08, 23.486], [10.457, 8.909, 18.304], [0.246, 10.082, 23.484], [6.441, 4.432, 19.384], [3.744, 1.046, 22.095], [8.995, 5.979, 23.912], [5.49, 5.978, 23.914], [7.249, 8.823, 21.91], [4.489, 10.118, 16.995], [0.244, 6.298, 22.093], [3.525, 1.407, 19.384], [5.578, 7.122, 20.327], [1.993, 5.978, 23.908], [3.744, 6.298, 22.092], [1.991, 3.538, 23.847], [7.244, 6.299, 22.099], [8.504, 5.893, 13.863], [3.738, 3.568, 21.897], [0.242, 4.827, 23.477], [4.904, 5.191, 16.838], [0.244, 8.818, 21.906], [2.734, 5.922, 15.305], [0.316, 6.757, 19.098], [3.74, 4.828, 23.479], [5.493, 2.164, 22.386], [1.241, 4.892, 18.662], [3.872, 3.331, 18.554], [7.246, 10.081, 23.491], [2.871, 3.57, 16.15], [1.993, 2.163, 22.379], [7.505, 6.03, 19.836], [1.998, 8.789, 23.856], [8.993, 3.54, 23.851], [0.239, 3.569, 21.894], [5.895, 6.986, 16.491], [7.18, 1.504, 19.391], [1.24, 8.964, 16.683], [2.892, 9.698, 15.912], [7.242, 3.572, 21.9], [7.245, 1.049, 22.101], [8.996, 8.79, 23.864], [9.103, 2.785, 15.223], [7.509, 10.109, 19.091], [7.243, 4.829, 23.484], [0.102, 3.406, 19.665], [3.816, 7.893, 19.572], [3.961, 9.907, 19.144], [8.999, 0.732, 23.912], [8.479, 8.678, 18.144], [1.891, 2.27, 20.238], [5.36, 2.124, 20.302], [4.197, 1.393, 15.565], [6.616, 10.188, 11.655], [3.753, 8.822, 21.905], [9.759, 6.557, 17.369], [8.996, 7.417, 22.392], [1.364, 2.74, 14.239], [9.367, 1.634, 16.646], [4.1, 8.844, 12.43], [7.968, 7.77, 15.888], [2.2, 1.554, 15.763], [9.674, 6.717, 15.399], [9.49, 3.921, 13.679], [2.368, 7.345, 10.909], [5.907, 9.193, 15.796], [1.03, 1.788, 12.185], [10.498, 2.47, 17.85], [10.369, 3.379, 12.035], [3.727, 2.706, 10.687], [0.599, 8.001, 15.184], [1.938, 7.474, 20.27], [2.255, 4.59, 14.162], [2.828, 5.387, 17.359], [0.508, 0.511, 16.06], [5.405, 1.347, 17.856], [7.679, 9.558, 14.875], [3.716, 5.845, 19.138], [7.872, 2.149, 17.652], [9.177, 8.856, 13.71], [8.617, 10.237, 16.569], [5.993, 6.218, 14.603]]}, "structure_after_r2SCAN": {"cell_angstrom": [10.5, 10.5, 29.0], "elements": "O O O O O Si O Si O O O O Si O Si O Si O Si O O O O Si O Si Si Si O Si O O O Si O Si Si O Si Si O O Si O O Si O Si O O O O O O O Si Si O O O O Si O O O O O O Si O O Si O Hf O O O O Hf Hf O O Hf O O Hf O O Hf O Hf O O O O O Hf O Hf O O O O O O O Hf O O O Hf Hf Hf O O Hf O Hf Hf O O O Hf Hf Hf O O O O O O Hf Hf Hf O O Hf O O O O O O Hf O Nb O O Sn Sn Sn O O Sn O O O O O Nb Sn O O Sn O O O O O", "tags": "0001011101010110011000000001011011100000001011011100110001011111101111011222212112112211212122221211222212212112211212122211112221121112111112121111111111111111111111111", "positions_angstrom": [[1.98, 3.914, 7.845], [7.871, 2.614, 7.963], [5.545, 5.747, 6.467], [4.757, 8.114, 17.327], [4.013, 0.08, 5.887], [2.725, 8.793, 11.521], [3.637, 5.218, 10.239], [2.232, 5.793, 10.789], [9.98, 6.447, 5.085], [2.991, 1.268, 12.616], [4.756, 4.007, 8.235], [7.571, 0.949, 13.927], [0.583, 4.335, 8.575], [7.408, 9.769, 9.215], [5.71, 8.906, 11.833], [0.914, 9.46, 8.824], [7.845, 2.907, 6.348], [1.014, 5.208, 9.879], [1.954, 0.104, 9.411], [8.814, 4.104, 5.827], [8.344, 1.584, 5.512], [6.611, 7.559, 8.144], [1.002, 4.284, 5.431], [5.262, 9.753, 6.503], [1.362, 9.98, 6.311], [8.335, 0.04, 6.035], [10.143, 5.045, 5.926], [10.228, 9.649, 12.444], [5.351, 8.254, 5.88], [7.116, 6.518, 13.198], [10.368, 0.653, 13.002], [2.798, 0.661, 8.139], [7.001, 5.768, 11.771], [7.959, 10.433, 10.576], [1.268, 9.114, 12.218], [9.176, 7.733, 5.724], [5.084, 4.227, 6.665], [10.095, 8.07, 7.02], [2.203, 3.553, 6.257], [0.196, 9.522, 7.376], [6.27, 3.27, 6.097], [4.989, 9.603, 8.09], [6.764, 2.29, 13.614], [9.394, 0.018, 7.29], [8.37, 1.483, 10.279], [4.473, 3.921, 9.815], [2.123, 1.965, 5.952], [4.072, 2.404, 12.222], [9.295, 9.674, 11.089], [7.369, 7.1, 17.873], [6.756, 10.362, 6.374], [8.835, 9.25, 5.106], [6.75, 8.093, 12.836], [5.568, 8.235, 10.373], [10.26, 2.956, 8.747], [2.582, 0.539, 6.539], [6.294, 7.138, 6.597], [3.021, 9.863, 10.359], [7.734, 7.048, 5.916], [5.566, 1.958, 12.587], [8.411, 4.093, 10.152], [7.241, 4.276, 11.235], [7.686, 3.391, 12.614], [3.83, 3.774, 13.09], [1.151, 1.196, 10.274], [10.331, 5.324, 7.528], [5.914, 3.825, 10.53], [1.931, 5.412, 12.338], [8.75, 2.727, 9.304], [6.452, 3.184, 14.902], [3.7, 4.014, 5.849], [6.114, 8.826, 8.979], [0.392, 5.145, 14.581], [2.284, 7.549, 22.067], [5.782, 0.866, 23.594], [0.534, 1.179, 21.768], [5.781, 3.673, 23.532], [2.173, 7.359, 17.402], [9.285, 2.298, 22.062], [5.144, 3.09, 16.392], [9.227, 2.317, 19.88], [2.282, 0.866, 23.589], [4.916, 4.495, 19.731], [9.214, 7.656, 19.708], [5.786, 8.926, 23.54], [5.785, 7.55, 22.071], [9.667, 5.171, 19.477], [2.918, 1.107, 17.46], [4.035, 10.214, 23.166], [10.714, 9.014, 18.04], [0.536, 10.216, 23.164], [6.716, 4.535, 19.02], [4.034, 1.18, 21.774], [9.285, 6.113, 23.592], [5.78, 6.112, 23.594], [7.538, 8.958, 21.589], [4.709, 10.214, 16.763], [0.534, 6.432, 21.772], [3.809, 1.508, 19.15], [5.848, 7.176, 20.024], [2.283, 6.112, 23.587], [4.034, 6.433, 21.772], [2.28, 3.673, 23.527], [7.534, 6.434, 21.779], [8.681, 5.991, 13.619], [4.028, 3.702, 21.577], [0.532, 4.962, 23.156], [5.114, 5.271, 16.622], [0.534, 8.953, 21.586], [2.938, 6.007, 15.097], [0.577, 6.862, 18.853], [4.03, 4.963, 23.158], [5.783, 2.298, 22.065], [1.481, 4.992, 18.377], [4.114, 3.434, 18.306], [7.535, 10.216, 23.17], [3.056, 3.656, 15.923], [2.283, 2.298, 22.058], [7.796, 6.094, 19.567], [2.287, 8.924, 23.536], [9.283, 3.674, 23.53], [0.529, 3.704, 21.573], [6.114, 7.062, 16.279], [7.455, 1.582, 19.124], [1.464, 9.023, 16.41], [3.115, 9.793, 15.668], [7.532, 3.707, 21.579], [7.534, 1.183, 21.78], [9.286, 8.925, 23.544], [9.266, 2.851, 14.944], [7.763, 10.195, 18.808], [7.532, 4.963, 23.163], [0.376, 3.488, 19.351], [4.094, 8.001, 19.315], [4.267, 10.011, 18.89], [9.289, 0.867, 23.591], [8.743, 8.754, 17.876], [2.158, 2.381, 19.933], [5.65, 2.26, 20.002], [4.409, 1.498, 15.33], [6.65, 10.241, 11.587], [4.043, 8.956, 21.584], [9.958, 6.712, 17.133], [9.285, 7.552, 22.072], [1.503, 2.794, 14.102], [9.61, 1.707, 16.349], [4.159, 8.87, 12.39], [8.135, 7.824, 15.632], [2.424, 1.613, 15.57], [9.863, 6.832, 15.164], [9.598, 4.069, 13.47], [2.463, 7.379, 10.792], [6.1, 9.279, 15.556], [1.141, 1.836, 12.147], [10.754, 2.584, 17.512], [10.472, 3.407, 11.88], [3.78, 2.661, 10.607], [0.808, 8.081, 14.898], [2.208, 7.606, 19.964], [2.38, 4.644, 14.03], [3.056, 5.477, 17.119], [0.748, 0.562, 15.827], [5.654, 1.442, 17.596], [7.846, 9.636, 14.649], [3.938, 5.957, 18.879], [8.129, 2.176, 17.371], [9.292, 8.852, 13.505], [8.864, 10.284, 16.292], [6.184, 6.213, 14.427]]}, "run_times": ["melt and quench of 2 cells with the learned potential PET-MAD, 64 runs (169 atoms): 3,264 to 5,570 s each on 4 vCPUs (AMD EPYC, Intel Xeon).", "r²SCAN relaxation, 126 runs (169 atoms): 157 to 1,310 s each on 16 vCPUs (AMD EPYC, Intel Xeon).", "HSE06 single point, 3 runs (169 atoms): 434 to 859 s each on 16 vCPUs (AMD EPYC, Intel Xeon)."]}